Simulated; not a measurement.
{"formula": "Gd2SeCl4", "space_group": "C2/c", "property": "magnetic ground state among collinear orders", "method": {"name": "r²SCAN", "program": "dft", "known_error": "On compounds whose moments are Gd's in our tests, it told rightly whether a magnet has a net moment or is an antiferromagnet in 74 of 88, and gave a net moment to 14 of the 68 antiferromagnets. Its competing phases and elements may have used any of our builds. Put on one zero, their energies agreed within 0.13 meV per atom in nine of ten, but about one magnetic run in fifty ended in another state."}, "notes": ["The moments are spins alone, and a site's is that within a sphere whose radius is about 0.4 of its atom's shortest bond.", "The gap of a halide in r²SCAN is typically 25 to 35% too narrow, by our tests."], "caution": "Some of these results are doubtful; see the notes after them.", "structure": {"cell": {"a": 15.639, "b": 6.415, "c": 7.042, "beta": 97.63}, "sites": [["Gd", "8f", 0.1129, 0.2095, 0.0824], ["Se", "4e", 0, 0.9298, 0.25], ["Cl", "8f", 0.092, 0.4082, 0.4155], ["Cl", "8f", 0.2198, 0.0772, 0.8235]], "relaxed_in": "r²SCAN", "starting_structure": "a calculated one from the Open Quantum Materials Database"}, "values": {"magnetic_order": "antiferromagnetic", "kind_of_order_is_decided_in_this_method": false, "net_moment_μB_per_formula_unit": 0.0, "site_moments_μB": {"Gd": [6.97, -6.97]}, "list_of_orders": [{"order": "spins opposed in none of the Gd–Gd pairs at 4.43 Å, all at 4.47 Å, none at 4.62 Å, none at 5.13 Å, all at 5.16 Å, all at 5.48 Å and none at 5.62 Å", "energy_meV_per_magnetic_atom": -0.6}, {"order": "the ground state's order (spins opposed in none of the Gd–Gd pairs at 4.43 Å, all at 4.47 Å, all at 4.62 Å, none at 5.13 Å, all at 5.16 Å, all at 5.48 Å and all at 5.62 Å)", "energy_meV_per_magnetic_atom": -0.6}, {"order": "spins opposed in all of the Gd–Gd pairs at 4.43 Å, none at 4.47 Å, none at 4.62 Å, all at 5.13 Å, none at 5.16 Å, all at 5.48 Å and all at 5.62 Å", "energy_meV_per_magnetic_atom": -0.6}, {"order": "spins opposed in all of the Gd–Gd pairs at 4.43 Å, none at 4.47 Å, all at 4.62 Å, all at 5.13 Å, none at 5.16 Å, all at 5.48 Å and none at 5.62 Å", "energy_meV_per_magnetic_atom": -0.4}, {"order": "parallel spins", "energy_meV_per_magnetic_atom": 0}]}, "ground_state": {"method": "r²SCAN", "program": "dft", "energy_above_hull_meV_per_atom": 7}, "notes_on_the_results": {"notes": ["By their coarse meshes of k-points, the list's energies can be several meV off.", "The lowest orders that were compared lie within 1 meV per magnetic atom of each other, so in this method the crystal would order only below about 10 K, if at all, unless other pairs of spins couple more strongly.", "The magnetic order is undecided, since the lowest states are too close to rank with confidence. One of them has a net moment of 7.0 μB per formula unit, and the values are for another. Spins are parallel out to 4.43 Å, and opposed in all of the Gd–Gd pairs at 4.47 Å and in all at 4.50 Å. The spins form alternating (100) layers, 3.5 to 4.2 Å apart. The pairs that Se or Cl bridges at over 140° are Gd–Cl–Gd at 5.13 Å (140°), all parallel; Gd–Se–Gd at 5.48 Å (144°), all opposed; and Gd–Cl–Gd at 5.62 Å (149°), all opposed.", "This is the lowest state found from 11 collinear starts. The list's distances and energies, per Gd, are from rougher runs with fewer k-points, on the structure relaxed from parallel spins. With the full k-points, and relaxed only where that promised a gain, this state lies 0.6 meV per Gd below parallel spins. Relaxing this order promised next to no gain, so its structure is the one to which the parallel start relaxed. The list leaves out further states, from −0.3 up."]}}